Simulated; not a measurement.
{"material": "amorphous SiO₂/largely crystalline HfO₂ with an oxide layer of 75% Lu and 25% Dy", "family": "dipole layers between amorphous silica and largely crystalline hafnia", "design": {"dopant": "Dy", "codopant": "Lu", "share": 75}, "added_cations_1e14_per_cm2": {"Dy": 1.81, "Lu": 5.44}, "method": "Learned potentials made this structure. NEP89 quenched the two films, and PET-MAD relaxed them, and then, with every mass set to 25 u, melted the middle of the stack at 5000 K, held it at 3200 K for 4.5 ps, cooled it to 1400 K in 9 ps and then to 100 K, and relaxed it. r²SCAN in our DFT code at 500 eV (PAW, Γ point, dipole correction) then relaxed it for up to 12 steps, towards 0.12 eV/Å. Atoms tagged 0 stayed where the potentials put them, and those tagged 2 moved as one body. The undoped stacks' and crystalline oxides' values were calculated beforehand in our DFT code, with the same PAW files. A threshold shift is the vacuum step of a blank, which is the same stack with a layer of HfO₂, less this stack's. The learned potential is poor for open 4f shells, so it melted Y in place of Dy, and only the DFT relaxation tells the two apart. There Dy is trivalent, with its 4f electrons held in the core, so their levels are left out of the gap.", "check_against_measurements": "This method missed its check: for six elements, differences between mean shifts were 0.32 V off, where 0.25 was allowed and predicting no change gives 0.44. That supports a large change's direction, and not its size. The other quantities are unchecked. Measured with Dy alone, in other stacks: about −0.25 V from a 1 nm cap, of which an unknown share reached the interface (Van Elshocht et al., Journal of Vacuum Science and Technology B 27, 209, 2009). No measured shift was compared for Lu.", "limits": "There is no silicon channel, gate metal or fixed charge, and the layer was put at the interface by hand. The potentials have no explicit long-range electrostatics. PET-MAD's energies favour large dipoles more than r²SCAN's do, so it probably exaggerates differences between layers. The slab's free faces can set its gap. The melt's height is fixed by an assumed volume for each oxide, which the added thickness mostly repeats.", "note": "This is one small glass. Its step scatters from glass to glass by 0.6 to 1.2 V, depending on the layer, so only the mean of many is a prediction. A state's shares are as our DFT code divides it among the atoms, and another division would give other shares.", "caution": "Some of these results are doubtful; see the notes after them.", "zero_of_the_shifts": "The blank only adds HfO₂ to HfO₂, which should shift nothing, yet its vacuum step lies 0.26 ± 0.05 V from that of the stack with no layer, for an unknown cause. So the zero of these shifts is unsure by about that much, and those from the blank were mostly more negative than the measured ones.", "threshold_shift_of_all_cells_V": {"mean": -0.384, "standard_error": 0.072, "cells": 127, "mean_from_the_stack_with_no_layer": -0.117}, "r2SCAN": {"vacuum_step_hafnia_less_silica_eV": -0.418, "slab_gap_eV": 4.155, "highest_filled_state_shares": {"O": 0.94, "Si": 0.0, "Hf": 0.04, "Lu": 0.01, "Dy": 0.01}, "lowest_empty_state_shares": {"O": 0.66, "Si": 0.17, "Hf": 0.03, "Lu": 0.12, "Dy": 0.01}, "threshold_shift_V": -0.97, "largest_force_left_eV_per_angstrom": 0.077, "dopants": {"Dy": {"effective_coordination_number": 6.29, "oxygen_bond_angstrom": 2.286, "share_of_its_oxygens_on_Si": 0.21, "share_of_its_oxygens_on_Hf": 0.86}, "Lu": {"effective_coordination_number": 5.77, "oxygen_bond_angstrom": 2.224, "share_of_its_oxygens_on_Si": 0.5, "share_of_its_oxygens_on_Hf": 0.67}}, "Si_O_Si_bridges": 40, "oxygens_on_one_Si": 16, "O_O_bonds": 0}, "structure_from_the_learned_potentials": {"cell_angstrom": [10.5, 10.5, 29.0], "elements": "O O O Si O O Si Si O O O O O O Si O O Si Si O O O Si O O Si Si Si Si O O O Si Si O O O O O O O O O Si O Si O O O O O O Si Si Si O Si O Si O Si O O Si O Si Si O O O O O O O Hf O O O Hf O O O Hf O O O O Hf Hf Hf O Hf Hf Hf O Hf Hf O Hf O Hf Hf O O O Hf Hf O O O O O Hf O O O Hf O O O Hf Hf O Hf O Hf Hf O O O O O O O O O Hf O O O O O O O O Lu O O O O Lu Lu O Lu O Lu O O O Dy Lu Dy O O", "tags": "00101011101100111000011000001111010101111000110011001100011111110000110021212221121112122211212111211121221221111212221222212111111222112222121211111111111111111111", "positions_angstrom": [[1.993, 1.491, 8.974], [4.124, 2.274, 7.578], [8.628, 5.446, 11.654], [9.264, 4.665, 6.053], [6.517, 9.352, 12.439], [5.684, 2.677, 5.546], [6.122, 10.22, 8.913], [2.318, 0.165, 12.159], [4.341, 3.141, 13.077], [8.797, 4.752, 7.608], [6.704, 6.35, 13.097], [1.214, 5.761, 9.843], [2.145, 7.383, 8.038], [10.11, 0.345, 8.73], [7.63, 4.45, 10.836], [6.587, 10.004, 17.878], [3.208, 3.718, 9.851], [0.971, 0.713, 7.967], [4.201, 2.12, 5.972], [4.209, 0.537, 5.61], [8.827, 8.846, 6.063], [1.87, 7.256, 13.042], [10.343, 9.906, 10.17], [0.707, 1.694, 6.684], [6.186, 9.282, 6.042], [2.077, 8.446, 6.805], [9.853, 7.606, 6.373], [4.667, 9.713, 6.43], [2.723, 3.086, 13.028], [4.466, 8.011, 12.361], [1.865, 2.926, 17.293], [6.913, 4.914, 9.397], [0.854, 7.152, 9.002], [2.373, 3.776, 15.962], [7.365, 2.613, 7.677], [6.459, 3.899, 11.773], [4.688, 10.034, 8.019], [3.966, 10.369, 11.64], [7.968, 4.293, 13.979], [0.423, 8.374, 10.01], [1.762, 1.544, 19.669], [10.065, 7.369, 7.999], [2.804, 2.816, 5.399], [7.881, 3.848, 8.594], [6.036, 1.052, 9.788], [7.968, 10.268, 12.298], [1.689, 9.894, 7.41], [1.978, 3.761, 7.676], [1.98, 4.246, 12.111], [4.078, 6.106, 13.86], [3.549, 8.567, 6.13], [7.71, 10.076, 8.066], [3.318, 6.794, 12.593], [2.39, 4.924, 10.662], [2.926, 2.761, 8.545], [8.186, 3.61, 5.38], [1.425, 3.113, 6.29], [5.78, 8.994, 10.016], [8.374, 9.881, 15.19], [9.144, 6.773, 14.055], [5.155, 9.204, 11.48], [8.924, 9.949, 10.997], [8.914, 9.78, 13.567], [8.215, 5.722, 13.214], [9.304, 6.249, 5.636], [7.235, 2.443, 6.055], [7.643, 9.903, 6.456], [7.726, 0.898, 5.764], [8.55, 3.325, 10.006], [1.075, 10.419, 11.129], [0.268, 4.088, 5.72], [0.856, 7.983, 5.821], [8.37, 4.931, 23.567], [9.728, 10.261, 18.069], [1.826, 3.178, 23.191], [6.404, 3.65, 16.162], [8.368, 1.432, 23.563], [0.354, 10.18, 21.806], [9.741, 8.429, 22.093], [4.091, 9.875, 17.945], [4.289, 6.646, 17.853], [0.352, 3.181, 21.804], [8.261, 6.916, 16.143], [9.516, 2.973, 17.774], [4.623, 3.205, 18.18], [3.077, 10.186, 21.608], [9.439, 8.806, 15.855], [1.827, 10.179, 23.194], [1.827, 6.678, 23.187], [7.077, 6.679, 23.195], [4.193, 8.405, 15.362], [2.825, 10.199, 19.496], [4.493, 8.431, 22.09], [0.48, 8.607, 17.794], [3.121, 8.431, 23.56], [5.326, 1.179, 17.92], [8.25, 6.827, 19.503], [4.175, 8.354, 19.973], [7.073, 3.178, 23.192], [9.473, 8.37, 19.961], [8.259, 3.235, 19.489], [0.306, 1.435, 18.307], [0.678, 1.43, 23.62], [6.981, 4.719, 18.975], [3.121, 4.928, 23.558], [9.74, 1.429, 22.092], [5.552, 8.374, 18.422], [5.93, 8.433, 23.62], [5.603, 3.178, 21.802], [6.871, 8.326, 19.896], [7.053, 1.781, 18.931], [1.774, 4.768, 19.408], [5.694, 7.74, 14.26], [3.079, 6.681, 21.604], [4.529, 1.219, 16.128], [5.605, 6.681, 21.805], [4.488, 1.428, 22.092], [0.68, 4.932, 23.617], [3.839, 4.532, 16.039], [8.328, 10.18, 21.609], [7.076, 10.179, 23.192], [9.739, 4.93, 22.092], [8.371, 8.429, 23.565], [3.075, 3.244, 19.478], [0.68, 8.427, 23.618], [2.876, 6.587, 19.481], [5.566, 4.877, 17.55], [4.301, 1.272, 19.835], [1.644, 10.469, 17.601], [1.658, 8.561, 19.485], [8.922, 5.109, 16.344], [8.327, 6.679, 21.609], [0.355, 6.679, 21.798], [5.928, 4.929, 23.617], [8.34, 0.91, 15.595], [9.544, 1.538, 19.972], [4.492, 4.929, 22.088], [5.927, 1.429, 23.618], [3.074, 3.175, 21.605], [3.119, 1.431, 23.568], [9.433, 5.027, 19.871], [8.325, 3.183, 21.608], [6.194, 6.261, 15.579], [5.607, 10.18, 21.799], [4.211, 5.004, 19.988], [2.915, 6.682, 16.013], [1.667, 6.774, 17.83], [1.986, 10.028, 13.606], [3.445, 6.06, 11.151], [1.376, 5.058, 15.85], [8.343, 3.112, 15.759], [0.393, 8.37, 14.052], [2.173, 2.935, 14.558], [5.68, 4.518, 14.185], [2.381, 1.758, 12.207], [8.101, 10.22, 19.442], [1.452, 8.381, 15.889], [6.987, 6.986, 17.774], [7.383, 1.23, 12.456], [0.202, 5.052, 17.79], [5.659, 2.016, 11.6], [3.064, 10.238, 15.826], [9.54, 7.065, 17.797], [7.075, 8.859, 15.203]]}, "structure_after_r2SCAN": {"cell_angstrom": [10.5, 10.5, 29.0], "elements": "O O O Si O O Si Si O O O O O O Si O O Si Si O O O Si O O Si Si Si Si O O O Si Si O O O O O O O O O Si O Si O O O O O O Si Si Si O Si O Si O Si O O Si O Si Si O O O O O O O Hf O O O Hf O O O Hf O O O O Hf Hf Hf O Hf Hf Hf O Hf Hf O Hf O Hf Hf O O O Hf Hf O O O O O Hf O O O Hf O O O Hf Hf O Hf O Hf Hf O O O O O O O O O Hf O O O O O O O O Lu O O O O Lu Lu O Lu O Lu O O O Dy Lu Dy O O", "tags": "00101011101100111000011000001111010101111000110011001100011111110000110021212221121112122211212111211121221221111212221222212111111222112222121211111111111111111111", "positions_angstrom": [[1.993, 1.491, 8.974], [4.124, 2.274, 7.578], [8.782, 5.576, 11.46], [9.264, 4.665, 6.053], [6.554, 9.572, 12.36], [5.684, 2.677, 5.546], [6.153, 10.235, 8.876], [2.397, 0.284, 12.016], [4.44, 3.248, 12.947], [8.797, 4.752, 7.608], [6.904, 6.559, 12.872], [1.224, 5.77, 9.827], [2.145, 7.383, 8.038], [10.11, 0.345, 8.73], [7.716, 4.55, 10.793], [6.87, 10.212, 17.614], [3.239, 3.744, 9.819], [0.971, 0.713, 7.967], [4.201, 2.12, 5.972], [4.209, 0.537, 5.61], [8.827, 8.846, 6.063], [2.044, 7.382, 12.904], [10.361, 9.915, 10.144], [0.707, 1.694, 6.684], [6.186, 9.282, 6.042], [2.077, 8.446, 6.805], [9.853, 7.606, 6.373], [4.667, 9.713, 6.43], [2.829, 3.166, 12.915], [4.6, 8.103, 12.21], [2.122, 3.134, 17.141], [6.928, 4.937, 9.368], [0.854, 7.152, 9.002], [2.598, 3.936, 15.779], [7.365, 2.613, 7.677], [6.569, 4.031, 11.776], [4.688, 10.034, 8.019], [4.001, 10.445, 11.469], [8.191, 4.513, 13.802], [0.442, 8.385, 10.0], [2.035, 1.736, 19.45], [10.065, 7.369, 7.999], [2.804, 2.816, 5.399], [7.881, 3.848, 8.594], [6.058, 1.066, 9.748], [8.041, 10.424, 12.194], [1.689, 9.894, 7.41], [1.978, 3.761, 7.676], [2.058, 4.355, 12.079], [4.268, 6.214, 13.693], [3.549, 8.567, 6.13], [7.71, 10.076, 8.066], [3.478, 6.888, 12.447], [2.449, 4.983, 10.613], [2.926, 2.761, 8.545], [8.186, 3.61, 5.38], [1.425, 3.113, 6.29], [5.885, 8.999, 9.948], [8.563, 10.069, 15.043], [9.348, 6.982, 13.833], [5.228, 9.325, 11.372], [8.918, 9.973, 10.891], [9.043, 9.971, 13.412], [8.408, 5.928, 13.022], [9.304, 6.249, 5.636], [7.235, 2.443, 6.055], [7.643, 9.903, 6.456], [7.726, 0.898, 5.764], [8.57, 3.35, 9.994], [1.09, 10.458, 11.092], [0.268, 4.088, 5.72], [0.856, 7.983, 5.821], [8.657, 5.149, 23.307], [10.004, 10.481, 17.83], [2.112, 3.396, 22.931], [6.642, 3.826, 15.991], [8.654, 1.65, 23.302], [0.641, 10.397, 21.546], [10.027, 8.646, 21.832], [4.369, 10.096, 17.674], [4.55, 6.859, 17.59], [0.639, 3.398, 21.544], [8.505, 7.105, 15.933], [9.799, 3.182, 17.534], [4.869, 3.378, 17.941], [3.364, 10.404, 21.348], [9.658, 9.008, 15.659], [2.113, 10.397, 22.933], [2.113, 6.896, 22.927], [7.364, 6.897, 22.935], [4.399, 8.582, 15.141], [3.116, 10.416, 19.248], [4.779, 8.649, 21.829], [0.734, 8.813, 17.606], [3.407, 8.649, 23.299], [5.61, 1.392, 17.631], [8.52, 7.047, 19.262], [4.462, 8.577, 19.711], [7.36, 3.396, 22.932], [9.768, 8.582, 19.689], [8.537, 3.445, 19.242], [0.585, 1.646, 18.078], [0.964, 1.648, 23.359], [7.256, 4.924, 18.751], [3.408, 5.146, 23.297], [10.027, 1.647, 21.832], [5.83, 8.589, 18.166], [6.216, 8.651, 23.359], [5.889, 3.396, 21.541], [7.148, 8.551, 19.643], [7.336, 2.002, 18.653], [2.059, 4.99, 19.196], [5.91, 7.909, 14.08], [3.366, 6.899, 21.343], [4.833, 1.386, 15.828], [5.892, 6.899, 21.545], [4.774, 1.646, 21.832], [0.966, 5.15, 23.357], [4.062, 4.676, 15.816], [8.615, 10.398, 21.348], [7.362, 10.397, 22.931], [10.025, 5.148, 21.832], [8.658, 8.647, 23.305], [3.324, 3.44, 19.23], [0.966, 8.644, 23.358], [3.159, 6.8, 19.232], [5.799, 5.075, 17.385], [4.585, 1.472, 19.575], [1.917, 10.676, 17.358], [1.95, 8.778, 19.253], [9.175, 5.311, 16.146], [8.614, 6.897, 21.349], [0.642, 6.897, 21.537], [6.215, 5.147, 23.356], [8.541, 1.101, 15.431], [9.822, 1.761, 19.722], [4.778, 5.147, 21.827], [6.213, 1.647, 23.358], [3.36, 3.393, 21.344], [3.406, 1.649, 23.307], [9.708, 5.239, 19.612], [8.611, 3.401, 21.347], [6.425, 6.429, 15.368], [5.894, 10.398, 21.539], [4.519, 5.22, 19.691], [3.133, 6.859, 15.781], [1.923, 6.97, 17.613], [2.137, 10.2, 13.488], [3.533, 6.124, 11.012], [1.604, 5.21, 15.62], [8.585, 3.326, 15.57], [0.595, 8.571, 13.877], [2.331, 2.978, 14.456], [5.87, 4.656, 14.025], [2.466, 1.878, 12.026], [8.369, 10.448, 19.185], [1.671, 8.545, 15.684], [7.244, 7.18, 17.553], [7.52, 1.409, 12.316], [0.459, 5.269, 17.587], [5.752, 2.141, 11.52], [3.311, 10.427, 15.61], [9.805, 7.266, 17.558], [7.282, 9.025, 15.045]]}, "notes_on_the_results": {"known_limit": "Where our DFT code holds a lanthanide's 4f shell in the core, it uses pslibrary's PAW files with an added f projector. That projector was set by agreement with VASP, so a repeat in VASP isn't wholly independent. "}, "run_times": ["melt and quench of 2 cells with the learned potential PET-MAD, 64 runs (164 atoms): 2,667 to 5,602 s each on 4 vCPUs (AMD EPYC, Intel Xeon).", "r²SCAN relaxation in our DFT code, 127 runs (164 atoms): 112 to 2,844 s each on 16 vCPUs (AMD EPYC, Intel Xeon).", "HSE06 single point in our DFT code, 4 runs (164 atoms): 563 to 2,771 s each on 16 vCPUs (AMD EPYC, Intel Xeon)."]}